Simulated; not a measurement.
{"material": "amorphous Co₄₄Fe₄₃B₁₃", "nominal_atomic_percent": {"B": 13.0, "Co": 44.0, "Fe": 43.0}, "how_its_cells_were_made": "The learned potential PET-OMat-S 1.0 cooled 4 melts of about 100 atoms (starting temperature 2700 to 3000 K) at 74 to 82 K/ps, with its pressure corrected to DFT's, to 45% of their starting temperature, and then to 300 K in a few ps. VASP, in r²SCAN at one k-point, with collinear spin from a ferromagnetic start, then relaxed each glass's atoms and volume at 0 K. So fast a quench leaves more disorder than a real glass has, and the composition may really crystallise or unmix.", "cell": "Number 4 of 4. One cell's values scatter about the glass's.", "atoms_in_the_cell": {"B": 13, "Co": 45, "Fe": 44}, "structure": {"method": "A learned potential's quench, relaxed in r²SCAN by VASP.", "cubic_cell_side_angstrom": 10.311, "positions_angstrom": {"B": [[1.42, 3.23, 2.54], [7.98, 1.75, 0.99], [6.15, 7.52, 5.7], [6.89, 4.87, 3.06], [6.88, 7.77, 4.05], [2.23, 5.79, 7.48], [9.6, 8.65, 4.91], [1.94, 6.28, 1.07], [5.73, 5.66, 8.48], [10.06, 9.58, 9.03], [0.9, 8.99, 7.86], [6.94, 3.24, 0.71], [3.17, 8.37, 5.86]], "Co": [[5.92, 5.93, 4.41], [5.62, 4.36, 1.73], [6.26, 6.95, 2.3], [7.21, 3.19, 6.95], [1.64, 8.03, 1.98], [1.82, 6.12, 5.56], [2.12, 10.22, 1.2], [5.23, 0.62, 4.21], [8.02, 9.32, 9.11], [9.32, 0.28, 5.12], [0.75, 4.38, 7.28], [7.85, 3.15, 2.61], [7.88, 7.77, 0.86], [0.71, 2.76, 9.34], [5.12, 7.72, 8.47], [1.78, 5.42, 2.94], [6.63, 5.85, 6.81], [5.09, 3.7, 8.13], [5.36, 4.02, 5.88], [1.89, 2.3, 7.18], [5.82, 10.11, 8.78], [3.1, 10.03, 4.67], [5.51, 8.55, 0.42], [3.81, 5.73, 8.66], [3.55, 9.55, 9.23], [1.11, 8.8, 5.79], [9.93, 4.39, 2.73], [9.21, 1.0, 9.72], [3.95, 1.51, 8.48], [6.93, 8.5, 7.25], [3.54, 3.42, 2.64], [4.83, 8.22, 4.34], [2.55, 10.29, 7.11], [2.73, 3.68, 8.97], [0.28, 6.8, 7.22], [7.92, 0.74, 7.2], [5.59, 3.25, 3.86], [4.53, 0.51, 0.65], [10.07, 5.14, 5.03], [10.09, 2.24, 3.72], [9.62, 2.71, 5.97], [3.17, 4.23, 6.64], [6.26, 9.35, 2.68], [4.27, 6.62, 6.29], [0.19, 7.17, 3.89]], "Fe": [[0.25, 1.65, 1.44], [1.4, 8.42, 9.89], [8.4, 6.19, 3.25], [5.68, 1.42, 6.73], [9.84, 9.47, 0.93], [3.84, 9.25, 2.4], [7.85, 5.33, 1.04], [9.04, 3.34, 0.37], [3.71, 5.04, 4.42], [1.5, 5.99, 9.38], [3.45, 7.43, 0.12], [7.2, 4.34, 9.15], [1.0, 4.32, 0.78], [1.26, 1.07, 5.27], [2.54, 7.68, 4.03], [0.04, 0.7, 7.38], [9.08, 2.86, 8.2], [6.01, 1.67, 2.06], [7.48, 6.78, 8.95], [10.12, 6.68, 1.32], [2.62, 7.83, 7.77], [8.47, 0.7, 2.82], [7.84, 4.31, 4.88], [8.57, 8.6, 3.05], [1.6, 3.56, 4.72], [1.41, 0.56, 9.4], [7.41, 1.83, 4.81], [3.36, 4.84, 0.64], [3.94, 6.48, 2.36], [7.09, 9.6, 5.14], [9.22, 8.82, 7.0], [6.86, 1.86, 9.34], [4.86, 2.91, 0.05], [3.7, 2.16, 5.37], [0.62, 9.77, 3.34], [8.79, 5.12, 7.07], [9.66, 7.53, 9.28], [4.78, 9.46, 6.63], [9.63, 5.12, 9.29], [7.18, 10.21, 0.75], [5.52, 6.11, 0.16], [2.39, 1.36, 3.09], [8.34, 7.1, 5.51], [2.57, 2.28, 0.7]]}}, "density": {"method": "The volume that VASP's r²SCAN gave after the learned potential's quench.", "known_error": "Against 31 measured amorphous metals it was 3% high on average, and its root-mean-square error in a change was 9%.", "g_per_cm3": 7.95}}